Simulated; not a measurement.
{"formula": "La2Ni4AuGe3", "space_group": "P-4m2", "property": "optical response and colour of a metal", "method": {"name": "r²SCAN", "program": "dft", "known_error": "In our tests on 21 metals, its reflectance near 633 nm missed the measured one by 4 percentage points in the median, but by 19 to 28 in copper, TiN and AuAl₂, and in an earlier test by 38 in VN."}, "notes": ["The spectrum is that of independent particles, without local fields or spin–orbit coupling. The free electrons' damping isn't calculated, but taken as 0.1 eV. The transitions between bands are smeared by 0.1 eV, and their lifetimes, which would smooth peaks and dips, are left out.", "A reflectance is a flat surface's at normal incidence, and the colour is that of its mirror reflection in daylight. They and ε are means over polarisations. The film is free-standing and has that mean ε, and the sunlight is AM1.5G. The sphere is far smaller than the wavelength, and a value for a range is a mean over photon energy.", "r²SCAN misplaces the f levels of La, so the transitions from or to them are unreliable.", "The lowest plasmon is taken as the first energy at which ε₁ rises through zero with an ε₂ under 2, or under 5 if that zero is sharp. The strongest peak of energy loss can lie far higher. Over 8 eV ε₁ often grazes zero, so the plasmon can be many eV wide, and another zero could have counted. Its energy hasn't been tested against measurement."], "structure": {"cell": {"a": 4.249, "c": 9.689}, "sites": [["La", "2g", 0, 0.5, 0.2467], ["Ni", "1a", 0, 0, 0], ["Ni", "1b", 0.5, 0.5, 0], ["Ni", "2g", 0, 0.5, 0.6379], ["Au", "1c", 0.5, 0.5, 0.5], ["Ge", "1d", 0, 0, 0.5], ["Ge", "2g", 0, 0.5, 0.8815]], "relaxed_in": "r²SCAN", "starting_structure": "a calculated one from the Alexandria database"}, "values": {"unscreened_plasma_energy_of_free_electrons_eV": 3.98, "least_unscreened_plasma_energy_over_polarisations_eV": 2.72, "polarisation_of_plasmon_and_onset": "across c", "lowest_plasmon_eV": 14.13, "interband_onset_eV": null, "reflectance_percent": {"450 nm": 42, "550 nm": 53, "633 nm": 58, "650 nm": 58}, "permittivity_at_633_nm": {"ε1": -5.0, "ε2": 18}, "interband_ε2": {"0.5 eV": 70, "0.75 eV": 35, "1 eV": 28, "1.25 eV": 19, "1.5 eV": 19, "2 eV": 17, "3 eV": 9.3, "5 eV": 7.4}, "plasmonic_quality_−ε1/ε2_at_633_nm": 0.27, "colour_CIELAB": {"L*": 78, "a*": 1, "b*": 11, "C*": 11}, "sunlight_absorbed_by_an_opaque_piece_percent": 42, "daylight_through_a_10_nm_film_percent": 31, "width_of_hyperbolic_range_eV": 0.0, "absorption_of_a_small_sphere_in_water_um2_per_um3": {"400 to 700 nm": 21, "700 to 1350 nm": 6.6}, "mean_interband_ε2_from_800_to_2500_nm": 30}, "ground_state": {"method": "r²SCAN", "program": "dft", "energy_above_hull_meV_per_atom": 48, "magnetic_order": "none"}, "notes_on_the_results": {"notes": ["The free electrons' plasma energy is 3.98 eV (4.5 across c and 2.7 along c). The plasmon is given for light polarised across c, where the crystal conducts best. That polarisation's ε₁ first rises through zero at 1.55 eV, but with an ε₂ of 21 that is too damped to count as a plasmon. The lowest zero that is sharp, or has little loss, is the plasmon at 14.13 eV.", "For light polarised across c, the ε₂ of the transitions between bands is already over 1 at 0.3 eV, the lowest energy that is looked at, so no onset is given. A clear window, in which it stays under 1 just above the plasmon, is looked for only where the plasmon lies under 5 eV.", "At 633 nm, depending on the polarisation, it reflects 59% across c and 57% along c, a contrast of 2 points.", "The absorption of a small sphere of it in water has no strong, clear peak between 0.5 and 5 eV, but rises to 57 μm² per μm³ by 5 eV. The sphere's plasmon needs ε₁ near −3.5 and a small ε₂.", "From 2.51 eV to 2.99 eV, ε₁ is negative for one polarisation and positive for another, and that is the widest of several such stretches. But to count as hyperbolic it has to be larger in size than ε₂ in both, and no such range is 0.05 eV wide. Within that stretch it comes nearest at 2.61 eV, where ε is −2.1 + 11i across c and 1.5 + 8.0i along c."]}, "run_times": {"this_property": ["r²SCAN single point with independent-particle optics (10 atoms, 384 k-points, 192-point k-mesh for the optics, 177 bands, k·p interpolation between the k-points): 3.4 min on 4 vCPUs (Intel Xeon)."]}}